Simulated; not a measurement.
{"formula": "Ba2CdBiAs", "space_group": "Cmc2_1", "property": "electric field gradients and quadrupole couplings", "method": {"name": "r²SCAN+rVV10", "program": "dft", "known_error": "In our tests on 74 crystals, 83 quadrupole couplings of various elements lay typically 10% from the measured ones, and within 25% four times in five, though small ones can be far off."}, "notes": ["The gradients are for atoms at rest. Vzz is the tensor's principal value of largest size. A coupling is the size of eQVzz/h, for the isotope's tabulated quadrupole moment Q (Stone, IAEA, INDC(NDS)-0833, 2021, and for Bi arXiv:2503.19488). A site's number counts its element's sites in the structure's order. The gradients are calculated with harder PAW data than usual, which can change the gradients at elements other than Bi by about a tenth.", "Spin–orbit coupling is left out, which can move the gradients at and beside Bi. In our tests it moved some heavy elements' by next to nothing, and Bi's in Bi₂Se₃ by over half.", "The remaining notes are on the crystal's structure and ground state.", "The ground state's two gaps alone don't show whether spin–orbit coupling has inverted the bands.", "Without spin–orbit coupling, the gap in r²SCAN+rVV10 of a compound of Pb, Bi or Po can be far wider than the real one, as it is in PbTe and Bi₂Te₃.", "With spin–orbit coupling a gap in r²SCAN+rVV10 is usually too narrow, unless the bands are inverted, so it needn't be nearer the real one than the gap without."], "structure": {"cell": {"a": 4.777, "b": 17.613, "c": 8.475}, "sites": [["Ba", "4a", 0, 0.0364, 0], ["Ba", "4a", 0, 0.2206, 0.3726], ["Cd", "4a", 0, 0.4061, 0.1589], ["Bi", "4a", 0, 0.4272, 0.7957], ["As", "4a", 0, 0.1665, 0.7383]], "relaxed_in": "r²SCAN+rVV10", "starting_structure": "a calculated one, made by putting other elements into a structure from the Materials Project or the Crystallography Open Database and relaxing it with the learned potential PET-OMat"}, "values": {"sites": {"Ba1": {"Vzz_1e21_V_per_m2": -4.1, "asymmetry": 0.64, "isotope": "137Ba", "quadrupole_coupling_size_MHz": 23.4, "highest_NQR_line_MHz": 12.5}, "Ba2": {"Vzz_1e21_V_per_m2": 6.83, "asymmetry": 0.63, "isotope": "137Ba", "quadrupole_coupling_size_MHz": 39.0, "highest_NQR_line_MHz": 20.7}, "Cd": {"Vzz_1e21_V_per_m2": -5.16, "asymmetry": 0.39}, "Bi": {"Vzz_1e21_V_per_m2": -56.0, "asymmetry": 0.6, "Vzz_axis": "along a", "isotope": "209Bi", "quadrupole_coupling_size_MHz": 571, "highest_NQR_line_MHz": 92.3}, "As": {"Vzz_1e21_V_per_m2": -14.6, "asymmetry": 0.71, "isotope": "75As", "quadrupole_coupling_size_MHz": 110, "highest_NQR_line_MHz": 59.5}}}, "ground_state": {"method": "r²SCAN+rVV10", "program": "dft", "energy_above_hull_meV_per_atom": 3, "magnetic_order": "none"}, "notes_on_the_results": {"notes": ["By Löwdin's projections, Bi's p orbital along the axis of Vzz holds 1.40 electrons, and the two across it 1.30 each on average. These counts move charge from anions to cations, so they compare only between sites with like neighbours, and to about 0.03 electron. In our tests an imbalance of under 0.2 electron followed the gradient poorly."]}, "run_times": {"this_property": ["r²SCAN+rVV10 single point with electric field gradients (10 atoms, 144 k-points, 800 eV cutoff): 5.0 min on 4 vCPUs (Intel Xeon).", "r²SCAN+rVV10 single point (10 atoms, 144 k-points): 2.1 min on 4 vCPUs (Intel Xeon).", "Together these used 28 vCPU-minutes."]}}